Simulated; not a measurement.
{"material": "Fd-3m C(100) on P6₃/mmc Ru(10-11)", "what": "A dielectric film's permittivity, and the inverse capacitance of its ideal interface, calculated in r²SCAN+rVV10", "check_against_measurements": "The interface capacitance from this method failed its check against measurements, so it is only an ideal, abrupt interface's and shouldn't be taken for a real device's. On six measured capacitors it did worse than guessing, being about 60 m²/F too low for two of amorphous Al₂O₃, for which sapphire stood in, and from 7 too low to 9 too high for the others. The permittivities were far better than guessing, but also missed the bars that were set beforehand: the static one through a few crystals with soft modes, and the electronic one narrowly.", "cell": {"method": "Both lattices are from r²SCAN+rVV10 in VASP, and the electrode is strained to fit the film. This is the pair's smallest fit, whose faces needn't be those that would grow. The learned potential PET-MAD, with D3's dispersion, relaxed 32 placings and chose the endings and how the two lie. r²SCAN+rVV10 in our DFT code then relaxed the stack to 0.01 eV/Å, within any symmetry that it nearly had, and with the electrode's last 3 Å held where that potential left it. The DFT runs have no spin. It wasn't searched for unstable modes, and nothing tests whether the two would react.", "film": {"bulk_lattice_lengths_A": [3.559, 3.559, 3.559], "atoms": 156, "thickness_between_outer_atoms_A": 21.5, "plane_at_the_interface_before_relaxing": "6 C"}, "electrode": {"bulk_lattice_lengths_A": [2.699, 2.699, 4.267], "atoms": 30, "thickness_between_outer_atoms_A": 8.6, "plane_at_the_interface_before_relaxing": "6 Ru", "strain_in_the_plane": "+1.0% and −4.5%"}, "shortest_distance_across": "1.96 Å, from the electrode's Ru to the film's C"}, "warnings": ["Hydrogen closes the film's outer face."], "definitions": "The permittivity is along the film's normal. For a film of thickness t, 1/C per area is t/(ε ε₀) plus this one interface's inverse capacitance, and a capacitor's other interface adds its own. t counts from where the film would begin if all its atoms had the density of its middle, and each Å by which that plane is moved into the film adds 11.29/ε m²/F. A negative value only means that the film acts thinner than t. The added oxide thickness is the same quantity in Å of SiO₂. The electrode's imperfect screening is included. A small part of that, the Fermi level's rise within its bands, was worked out from its levels outside the program. Here t counts from 1.10 Å above the electrode's highest atom. Our DFT code's own output counts t from the input's dielectric_boundary, midway between the two sides, and lacks that small part, so it prints another value.", "with_relaxed_ions": {"method": "r²SCAN+rVV10, on 6×4 k-points with 0.15 eV of Gaussian smearing. A charged sheet over the film draws in 3×10¹² electrons per cm², and the values come from a straight line through the potential's change in the film. The ions relax in its field, at 0 K, with the film free along its normal and in shear but clamped in its plane. Constant forces cancel those that the first relaxation left.", "program": "Our DFT code (PAW, 500 eV)", "known_error": "The permittivity was a median of 4% from measurements at room temperature, on 39 crystals, but four of the five measured above 30 came out 18 to 110% too high. The inverse capacitance failed its check, and in trials on about 40 stacks a thicker film, a tighter relaxation or an electrode's finer k-mesh moved it by up to 0.8 m²/F, but for one that then fell into another structure.", "warnings": ["Some of these results are doubtful; see the notes after them."], "errors_from_the_lines_bend_and_any_leak_alone": {"permittivity": 0.07, "inverse_capacitance_m2_per_F": 0.3}, "static_permittivity": 5.88, "inverse_interface_capacitance_m2_per_F": -2.6, "added_oxide_thickness_A": -0.9, "notes_on_the_results": {"warnings": ["The gate stack's results may be far off because 0.2% of the carriers leaked into the film. Try fewer carriers or a smaller smearing width. If the film atoms closest to the channel are conducting, move dielectric_boundary past them.", "The gate stack's results may be inaccurate because the permittivity varies by 1.3% near the middle of the film. Use a thicker film of one material."]}}, "with_frozen_ions": {"method": "r²SCAN+rVV10, on 6×4 k-points with 0.15 eV of Gaussian smearing. A charged sheet over the film draws in 3×10¹² electrons per cm², and the values come from a straight line through the potential's change in the film. The ions are frozen.", "program": "Our DFT code (PAW, 500 eV)", "known_error": "The permittivity was 5% too high on average, against 36 measured crystals. This inverse capacitance wasn't compared with measurements. A k-mesh twice as fine moved it by up to 0.3 m²/F on ten electrodes. VASP repeated it within 0.5 on five of the six stacks that had a value in both codes.", "warnings": ["Some of these results are doubtful; see the notes after them."], "errors_from_the_lines_bend_and_any_leak_alone": {"permittivity": 0.08, "inverse_capacitance_m2_per_F": 0.3}, "electronic_permittivity": 5.88, "inverse_interface_capacitance_m2_per_F": -2.2, "added_oxide_thickness_A": -0.8, "notes_on_the_results": {"warnings": ["The gate stack's results may be far off because 0.2% of the carriers leaked into the film. Try fewer carriers or a smaller smearing width. If the film atoms closest to the channel are conducting, move dielectric_boundary past them.", "The gate stack's results may be inaccurate because the permittivity varies by 1.3% near the middle of the film. Use a thicker film of one material."]}}, "bulk_crystal": {"method": "The dielectric response of the film's bulk crystal in r²SCAN+rVV10, along the film's normal, at 0 K and in a fixed cell", "program": "our DFT code", "known_error": "Against measurements, the electronic value was 5% too high on average (41 crystals). The static one was a median of 5% off (43), but up to 60% too high where a mode is soft, and over three times too high in rutile.", "pressure_at_this_lattice_GPa": -0.5, "static_permittivity": 5.79, "electronic_permittivity": 5.79}, "structure": {"about": "As relaxed above. The first 156 atoms are the film's.", "cell_in_the_plane_A": [[-5.033, 0.0], [-2.516, -7.549]], "symbols": "C C C C C C C C C C C C C C C C C C C C C C C C H H C C C C C C C C C C C C C C C C C C C C C C C C H H C C C C C C C C C C C C C C C C C C C C C C C C H H C C C C C C C C C C C C C C C C C C C C C C C C H H C C C C C C C C C C C C C C C C C C C C C C C C H H C C C C C C C C C C C C C C C C C C C C C C C C H H Ru Ru Ru Ru Ru Ru Ru Ru Ru Ru Ru Ru Ru Ru Ru Ru Ru Ru Ru Ru Ru Ru Ru Ru Ru Ru Ru Ru Ru Ru", "positions_A": "-5.28 -3.77 36.59; -5.13 -5.03 35.75; -3.87 -5.03 34.85; -3.88 -3.77 33.97; -5.13 -3.77 33.08; -5.13 -5.03 32.19; -3.88 -5.03 31.30; -3.88 -3.77 30.41; -5.13 -3.77 29.52; -5.13 -5.03 28.63; -3.88 -5.03 27.74; -3.88 -3.77 26.85; -5.13 -3.77 25.96; -5.13 -5.03 25.07; -3.88 -5.03 24.18; -3.88 -3.77 23.29; -5.13 -3.77 22.40; -5.13 -5.03 21.52; -3.88 -5.02 20.63; -3.88 -3.77 19.74; -5.13 -3.76 18.82; -5.14 -5.01 17.94; -3.86 -5.02 17.03; -3.78 -3.76 16.20; -6.27 -3.77 36.88; -4.89 -3.77 37.63; -5.28 -1.25 36.59; -5.13 -2.51 35.75; -3.87 -2.51 34.85; -3.88 -1.25 33.97; -5.13 -1.25 33.08; -5.13 -2.51 32.19; -3.88 -2.51 31.30; -3.88 -1.25 30.41; -5.13 -1.25 29.52; -5.13 -2.51 28.63; -3.88 -2.51 27.74; -3.88 -1.25 26.85; -5.13 -1.25 25.96; -5.13 -2.51 25.07; -3.88 -2.51 24.18; -3.88 -1.25 23.29; -5.13 -1.25 22.40; -5.13 -2.51 21.52; -3.88 -2.51 20.62; -3.88 -1.25 19.73; -5.14 -1.25 18.82; -5.12 -2.49 17.91; -3.79 -2.52 17.07; -3.41 -1.25 16.31; -1.24 -1.25 36.87; -4.89 -1.25 37.62; -2.76 -3.77 36.59; -2.61 -5.03 35.75; -6.39 -5.03 34.85; -6.39 -3.77 33.97; -2.62 -3.77 33.08; -2.62 -5.03 32.19; -6.39 -5.03 31.30; -6.39 -3.77 30.41; -2.62 -3.77 29.52; -2.62 -5.03 28.63; -6.39 -5.03 27.74; -6.39 -3.77 26.85; -2.62 -3.77 25.96; -2.62 -5.03 25.07; -6.39 -5.03 24.18; -6.39 -3.77 23.29; -2.62 -3.77 22.40; -2.62 -5.02 21.52; -6.39 -5.03 20.63; -6.39 -3.77 19.74; -2.61 -3.79 18.87; -2.62 -5.03 17.96; -6.41 -5.02 17.03; -1.36 -3.76 16.17; -3.75 -3.77 36.86; -2.38 -3.77 37.62; -2.76 -1.25 36.59; -2.61 -2.51 35.75; -1.35 -2.51 34.85; -1.36 -1.25 33.97; -2.62 -1.25 33.08; -2.62 -2.51 32.19; -1.36 -2.51 31.30; -1.36 -1.25 30.41; -2.62 -1.25 29.52; -2.62 -2.51 28.63; -1.36 -2.51 27.74; -1.36 -1.25 26.85; -2.62 -1.25 25.96; -2.62 -2.51 25.07; -1.36 -2.51 24.18; -1.36 -1.25 23.29; -2.62 -1.25 22.40; -2.62 -2.51 21.51; -1.36 -2.51 20.62; -1.35 -1.25 19.74; -2.61 -1.25 18.87; -2.60 -2.55 18.02; -1.40 -2.52 17.05; -1.81 -1.26 16.26; -3.75 -1.25 36.87; -2.38 -1.25 37.62; -5.28 -6.29 36.59; -5.12 -7.54 35.75; -3.87 -7.54 34.85; -3.88 -6.28 33.97; -5.13 -6.28 33.08; -2.62 0.01 32.19; -1.36 0.01 31.30; -3.88 -6.28 30.41; -5.13 -6.28 29.52; -2.62 0.01 28.63; -1.36 0.01 27.74; -3.88 -6.28 26.85; -5.13 -6.28 25.96; -2.62 0.01 25.07; -1.36 0.01 24.18; -3.87 -6.28 23.29; -5.13 -6.29 22.40; -2.62 0.01 21.51; -1.35 0.01 20.62; -3.87 -6.28 19.74; -5.13 -6.26 18.86; -5.14 -7.49 18.01; -3.94 -7.53 17.04; -3.95 -6.28 16.17; -6.27 -6.29 36.88; -4.89 -6.29 37.62; -2.76 -6.28 36.59; -7.64 -7.54 35.75; -6.39 -7.54 34.85; -6.39 -6.28 33.97; -2.62 -6.28 33.08; -0.10 0.01 32.19; -3.88 0.01 31.30; -6.39 -6.28 30.41; -2.62 -6.28 29.52; -0.10 0.01 28.63; -3.88 0.01 27.74; -6.39 -6.28 26.85; -2.62 -6.28 25.96; -0.10 0.01 25.07; -3.88 0.01 24.18; -6.39 -6.28 23.29; -2.62 -6.28 22.40; -0.10 0.01 21.51; -3.88 0.01 20.62; -6.40 -6.28 19.74; -2.62 -6.29 18.83; -5.15 -0.02 17.91; -6.36 -7.53 17.07; -6.45 -6.30 16.20; -3.75 -6.28 36.86; -2.38 -6.28 37.62; -1.46 -0.13 6.00; -6.48 -7.05 6.27; -2.91 -1.11 7.99; -0.36 -0.46 8.29; -6.07 -7.10 10.07; -1.87 -1.44 10.40; -5.07 -0.52 12.07; -5.04 -7.42 12.45; -1.44 -1.42 14.19; -3.94 -0.96 14.38; -2.30 -2.64 6.00; -4.80 -2.01 6.27; -3.75 -3.62 7.99; -1.20 -2.97 8.29; -4.41 -2.08 10.08; -2.69 -3.95 10.39; -5.89 -3.06 12.12; -3.31 -2.40 12.46; -2.35 -3.96 14.32; -4.92 -3.42 14.64; -3.14 -5.16 6.00; -5.64 -4.53 6.27; -4.59 -6.14 7.99; -2.04 -5.49 8.29; -5.24 -4.60 10.10; -3.53 -6.44 10.39; -6.72 -5.54 12.19; -4.15 -4.93 12.57; -2.81 -6.52 14.50; -5.33 -6.06 14.58"}, "run_times": ["structure search with the learned potential PET-MAD and D3 (186 atoms): 945 s on 16 vCPUs (AMD EPYC).", "r²SCAN+rVV10 relaxation of the stack in our DFT code (186 atoms): 900 s on 32 vCPUs (AMD EPYC).", "r²SCAN+rVV10 gating of the stack with frozen ions in our DFT code (186 atoms): 724 s on 16 vCPUs (AMD EPYC).", "r²SCAN+rVV10 gating of the stack with relaxed ions in our DFT code (186 atoms): 1,144 s on 32 vCPUs (AMD EPYC).", "r²SCAN+rVV10 dielectric response of the bulk crystal in our DFT code (2 atoms): 11 s on 16 vCPUs (AMD EPYC)."]}